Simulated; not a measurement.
{"formula": "CoSn3Te", "space_group": "P2_1", "property": "band gap", "method": {"name": "HSE06, without phonons or spin–orbit coupling", "program": "dft", "known_error": "In our tests HSE06 left no gap in two magnets that are measured to have one of about 1 eV or more."}, "notes": ["The calculation keeps the crystal's symmetry, so it could miss a gap that needs orbitals or charges to order, or atoms to pair.", "The remaining notes are on the crystal's structure and ground state.", "r²SCAN puts the magnetic metals Cr, Fe and Co too low in energy beside many of their compounds, so this crystal's energy above the hull may be too high."], "caution": "Some of these results are doubtful; see the notes after them.", "values": {"band_gap_eV": 0.0, "sizes_of_the_largest_moments_within_atomic_spheres_μB": {"Co": 0.54}}, "structure": {"cell": {"a": 6.209, "b": 5.768, "c": 7.068, "beta": 106}, "sites": [["Co", "2a", 0.0122, 0, 0.2547], ["Sn", "2a", 0.1618, 0.6897, 0.5038], ["Sn", "2a", 0.1762, 0.7849, 0.0153], ["Sn", "2a", 0.3295, 0.2745, 0.8969], ["Te", "2a", 0.3382, 0.2796, 0.3246]], "relaxed_in": "r²SCAN+rVV10", "starting_structure": "a calculated one from the Alexandria database"}, "ground_state": {"method": "r²SCAN+rVV10", "program": "dft", "energy_above_hull_meV_per_atom": 94, "band_gap_eV": 0.0, "band_gap_with_spin_orbit_eV": 0.0, "magnetic_order": "ferromagnetic", "kind_of_order_is_decided_in_this_method": false}, "notes_on_the_results": {"notes": ["Neither spin has a gap at the Fermi level in HSE06.", "HSE06's run for the gap ends with other moments than the ground state's: the moment on one Co goes from 0.08 to 0.54 μB.", "The remaining notes are on the crystal's structure and ground state.", "The magnetic order is undecided, since the lowest states are too close to rank with confidence. DFT often gives a metal weak moments that the real one lacks, so this one's may not be real."]}, "run_times": {"this_property": ["HSE06 single point with band energies, 2 runs (10 atoms, 80 k-points, bands at 12 k-points, spin-polarised): 3.6 to 3.8 min each on 16 vCPUs (Intel Xeon).", "PBEsol+U single point, 4 runs (10 atoms, 12 k-points, spin-polarised): 8 to 15 s each on 4 vCPUs (Intel Xeon), summing to 52 s.", "PBEsol+U search for the lowest filling of the orbitals (10 atoms, 12 k-points, spin-polarised, light settings): 98 s on 4 vCPUs (Intel Xeon).", "Together these used 2.1 vCPU-hours."]}}